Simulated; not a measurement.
{"formula": "ZrNBr", "space_group": "R-3m", "property": "point defect", "of": {"defect": "interstitial N"}, "method": {"name": "r²SCAN+rVV10 supercell at one k-point, searched from several starting structures in PBEsol, corrected for its size, and set against HSE06's band edges", "program": "VASP 6.6.1, with our DFT code for the band edges and the permittivity, and pydefect 0.10.1 for the correction"}, "notes": ["Charges from +1 to −3 were calculated, in a supercell of 48 atoms whose images lie 9.6 Å apart. There, at one mean-value k-point, away from Γ, VASP relaxed 20 defect structures with PBEsol, and then, with r²SCAN+rVV10, the best at each charge that the defect held. A relaxation stops, often at its first step in the second functional, once it is predicted to gain under 4 meV more in the first or 8 meV in the second, and that gain is counted. One that runs out of steps may have up to 50 meV left. The size correction (after Kumagai and Oba) uses a static permittivity of 5.9 to 14.4 by axis.", "Br₂ and N₂ are taken as no richer than at 1000 K and 1 bar, and all else is at 0 K.", "Each charge's spin was chosen at a k-point that splits degenerate levels, and in PBEsol unless another came close there, so a higher one may be the true one. Only its likeliest places were calculated, so a lower one may have been missed. Only the nearest neighbours are listed, so longer bonds may be left out.", "The remaining notes are on the crystal's structure and ground state.", "The gap in r²SCAN+rVV10 is typically 20 to 30% too narrow, by our tests."], "caution": "Some of these results are doubtful; see the notes after them.", "values": {"host_band_gap_eV": 2.37, "stable_charges": [1, -1, -3], "further_charges_may_be_stable": true, "transition_levels": [{"charges": "+1/-1", "above_valence_band_eV": 1.01, "below_conduction_band_eV": 1.35}, {"charges": "-1/-3", "above_valence_band_eV": 2.08, "below_conduction_band_eV": 0.29}], "formation_energy_with_fermi_level_at_valence_band_top_eV": {"+1": 3.32, "0": 4.39, "-1": 5.35, "-2": 7.98, "-3": 9.51}, "formation_energy_with_fermi_level_in_mid_gap_eV": 4.16, "growth_for_these_energies": {"favours_the_defect": "most", "chemical_potentials_from_elements_at_0_K_eV": {"N": -1.03}, "in_equilibrium_with": ["N₂ gas at 1000 K and 1 bar"]}, "opposite_growth": {"chemical_potentials_from_elements_at_0_K_eV": {"N": -3.01}, "in_equilibrium_with": ["solid ZrBr₃", "solid ZrN from our own calculations"], "adds_to_formation_energy_eV": 1.98}, "capture_of_a_carrier": {"charge_before": 1, "captures": "electron", "zero_phonon_line_eV": 1.29, "relaxation_energy_eV": 0.84, "mean_phonon_energy_meV": 42, "huang_rhys_factor": 20.3, "classical_barrier_to_nonradiative_capture_eV": 0.06, "emission_peak_if_radiative_eV": null, "emission_width_at_300_K_eV": null}}, "structure": {"cell": {"a": 3.641, "c": 29.342}, "sites": [["Zr", "6c", 0, 0, 0.1224], ["N", "6c", 0, 0, 0.1961], ["Br", "6c", 0, 0, 0.3884]], "relaxed_in": "r²SCAN+rVV10", "starting_structure": "a calculated one from the Materials Project"}, "ground_state": {"method": "r²SCAN+rVV10", "program": "our DFT code", "energy_above_hull_meV_per_atom": 0, "magnetic_order": "none"}, "notes_on_the_results": {"notes": ["Aligned by the mean electrostatic potential, HSE06's valence-band top lies 0.40 eV below r²SCAN+rVV10's, and its conduction-band bottom 0.24 eV above r²SCAN+rVV10's, whose gap is 1.73 eV with the supercell's settings. Unless it is said below, a deep level stays put while those edges move, so its depth changes by that edge's shift.", "The level (+1/−1) takes more than one electron at once, but there the charge 0 lies 0.06 eV higher, so near that a negative U isn't shown. The level (−1/−3) takes more than one electron at once (negative U), and there the charge −2 lies 0.55 eV higher.", "At a charge of −3, it has 6 Zr at 2.31 Å and 6 N at 2.46 Å. At a charge of −1, it has 1 N at 1.44 Å. At a charge of +1, it has 1 N at 1.28 Å, and one N atom has moved 0.7 Å away from it.", "From its element at 0 K, whatever else that would form, it costs 1.03 eV less.", "At a charge of +1 the defect can capture an electron from the conduction-band bottom, which frees 1.29 eV. The atoms then move, by 5.3 amu^½ Å in mass-weighted distance, and give 0.84 eV to phonons, so the emission peaks at 0.45 eV. Of that relaxation, 0.16 eV is the correction for the cell's size, mostly for the ions' polarisation beyond it. The motion and its forces are only those within the cell. By the forces that set off that motion, the phonons' mean energy is 42 meV, and so the Huang–Rhys factor is 20. That makes the band 0.44 eV wide at half its height in the cold, and 0.54 eV at 300 K. The two states' parabolas cross 0.06 eV up, which is the classical barrier to capture without light. Any error in HSE06's gap passes into these energies. This capture is at the level (+1/0), 1.07 eV above the valence-band top and 1.29 eV below the conduction-band bottom. That isn't among the levels above, since the state at a charge of 0 misses being stable by 0.06 eV where it comes nearest. In that state, with one unpaired electron and 57% of the atoms' spin on two N, it has 1 N at 1.37 Å. Stiff modes rule the phonons' mean energy, so the Huang–Rhys factor is a lower bound. By these energies so much of what the capture frees goes to phonons that it would hardly give light, so its peak and width are only for information. In our tests in GaN, this method's emission peaks were 0.15 to 0.9 eV too low.", "That near the conduction-band bottom, and at so high a charge, (−1/−3) may not lie in the gap at all, given the error of the correction for the cell's size."], "on_the_method": {"known_error": "This sort of defect wasn't checked systematically, but donors' levels deeper than 0.1 eV were 0.4 eV from measured ones on average, and anion vacancies' 0.6 eV; formation energies were 0.5 eV off for Schottky and Frenkel pairs, nearly all in halides, and a like calculation of neutral oxygen vacancies was 0.8 eV off."}}, "run_times": {"this_property": ["Our DFT code, r²SCAN single point, 2 runs (6 atoms): 6 s (100 k-points) and 9 s (432 k-points) on 4 vCPUs (AMD EPYC).", "Our DFT code, r²SCAN single point with band energies, 2 runs (6 atoms, 100 k-points): 7 s (bands at 33 k-points) and 8 s (bands at 81 k-points) on 4 vCPUs (AMD EPYC).", "Our DFT code, HSE06 single point with band energies (6 atoms, 100 k-points, bands at 1 k-point): 21 s on 16 vCPUs (AMD EPYC).", "Our DFT code, r²SCAN single point with band energies (6 atoms, 169 k-points, bands at 4 k-points): 6 s on 4 vCPUs (AMD EPYC).", "Our DFT code, r²SCAN DFPT Γ-point phonons, permittivity and Born charges with their ground state (6 atoms, 169 k-points, further k-points of its own for the field's response): 14 s on 16 vCPUs (AMD EPYC).", "pydefect, finite-size charge corrections, 30 runs: 2 to 4 s each on 4 vCPUs (AMD EPYC), summing to 71 s.", "Its runs, timed or not, include those on the perfect crystal, and any on an element, but not those behind its hull of competing phases."]}}